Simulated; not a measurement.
{"formula": "MoSe2", "space_group": "P6_3/mmc", "property": "point defect", "of": {"defect": "interstitial H"}, "method": {"name": "HSE06 supercell at one k-point, with the atoms held where r²SCAN+rVV10 left them after a search in PBEsol, and corrected for its size", "program": "VASP 6.6.1, with our DFT code for the band gap and the permittivities, and pydefect 0.10.1 for the correction", "known_error": "This sort of defect wasn't checked systematically, but donors' levels deeper than 0.1 eV were 0.3 eV from measured ones on average, and anion vacancies' 0.5 eV."}, "notes": ["Charges from +1 to −1 were calculated, in a supercell of 54 atoms whose images lie 9.9 Å apart. There, at one mean-value k-point, away from Γ, VASP relaxed twelve defect structures with PBEsol, and then, with r²SCAN+rVV10, the best at each charge that the defect held. A relaxation stops, often at its first step in the second functional, once it is predicted to gain under 4 meV more in the first or 8 meV in the second, and that gain is counted. One that runs out of steps may have up to 50 meV left. The size correction (after Kumagai and Oba) uses a static permittivity of 6.5 to 16.3 by axis.", "Only the nearest neighbours are listed, so longer bonds may be left out.", "The remaining notes are on the crystal's structure and ground state.", "A real form can lie above another if it is made at high pressure or temperature. DFT can also misrank two forms, as r²SCAN puts rutile above anatase, and hcp Co above bcc."], "caution": "Some of these results are doubtful; see the notes after them.", "values": {"host_band_gap_eV": 1.48, "stable_charges": [1, 0], "transition_levels": [{"charges": "+1/0", "above_valence_band_eV": 0.95, "below_conduction_band_eV": 0.53}]}, "structure": {"cell": {"a": 3.309, "c": 13.224}, "sites": [["Mo", "2b", 0, 0, 0.25], ["Se", "4f", "1/3", "2/3", 0.1248]], "relaxed_in": "r²SCAN+rVV10", "starting_structure": "a calculated one from the Materials Project"}, "ground_state": {"method": "r²SCAN+rVV10", "program": "our DFT code", "energy_above_hull_meV_per_atom": 6, "magnetic_order": "none"}, "notes_on_the_results": {"notes": ["The perfect crystal gains by a distortion that a defect or a carrier set off in another calculation, so it is probably unstable at 0 K, and these numbers are for the undistorted form.", "VASP then ran HSE06 on four of the defect's structures and on the perfect cell, with the atoms held. Those are the states that were stable in r²SCAN or might become so, and the hybrid hasn't tested any other charge. The valence-band top is the perfect cell's highest level, moved by r²SCAN's step from its k-point to the true top, and the gap of 1.5 eV is HSE06's by our DFT code.", "As the Fermi level rises through the gap, the defect's charge goes from +1 to 0. (+1/0) lies 0.95 eV above the valence-band top and 0.53 eV below the conduction-band bottom. No negative state was found to be stable in the gap (though the crossing (0/−1) lies only 0.24 eV inside the conduction band).", "Counting from the valence-band top, the study from r²SCAN+rVV10's energies, in the same gap, has (+1/0) at 0.99 eV.", "At a charge of +1, it has 3 Mo at 1.87 to 1.94 Å. At a charge of 0, with one unpaired electron and 60% of the atoms' spin on one Mo, it has 3 Mo at 1.85 to 2.12 Å.", "The remaining notes are on the crystal's structure and ground state.", "The crystal lies 6 meV per atom above another structure of this formula, one from the Materials Project in space group R3m.", "At its size, the gap in r²SCAN+rVV10 is typically 20 to 40% too narrow, by our tests, and can be under half the real one."]}, "run_times": {"this_property": ["Our DFT code, r²SCAN single point, 2 runs (6 atoms): 4 s (98 k-points) and 5 s (363 k-points) on 4 vCPUs (Intel Xeon).", "Our DFT code, r²SCAN single point with band energies, 4 runs (6 atoms): from 3 s (98 k-points, bands at 22 k-points) to 7 s (98 k-points, bands at 70 k-points) on 4 vCPUs, summing to 19 s.", "Our DFT code, HSE06 single point with band energies (6 atoms, 128 k-points, bands at 3 k-points): 32 s on 16 vCPUs (AMD EPYC).", "Our DFT code, r²SCAN DFPT Γ-point phonons, permittivity and Born charges with their ground state (6 atoms, 128 k-points, 128-point k-mesh for the density and further k-points of its own for the field's response): 53 s on 4 vCPUs (AMD EPYC).", "pydefect, finite-size charge corrections, 21 runs: 2 to 3 s each on 4 vCPUs, summing to 48 s.", "Its runs, timed or not, include those on the perfect crystal, and the semilocal search for the defect's structures."]}}